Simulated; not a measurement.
{"formula": "LaAg2SnSi", "space_group": "I4mm", "property": "orbital make-up of the electronic states", "method": {"name": "r²SCAN, with Löwdin's projections of the states", "program": "our DFT code", "known_error": "In our tests on 61 crystals, our DFT code and VASP agreed within 0.05 eV on a centre and 1 point on a share nine times in ten, but another choice of orbitals often changes a share by 10 to 60% of itself, and typically moves a centre by 0.1 eV, or by 0.3 for an early metal's d and 0.7 for a metal's p."}, "notes": ["Our DFT code projects the states on free atoms' orbitals, made orthogonal by Löwdin's method, and our own script averages over energy, so counts and shares are approximate.", "A shell's centre is the mean energy of the middle 80% of its filled states, over all its element's atoms, and its marks are the means around their 10% and 90% points. Its count includes its share of the bonds, so a formally empty shell has one too.", "Energies are from the Fermi level, and states are counted down to −12 eV, or −17 for La 5d, Sn 5s, Sn 5p and Si 3p. A shell may have gaps between its marks, so its centre is a mean and needn't be a level. Weight in a distant band can pull a mark far out, and the centre too.", "Densities of states are of both spins, and are converged to about 5%, except beside narrow peaks and in dips. Those at the Fermi level are averaged over about 0.1 eV, so beside a steep edge they take in its tail.", "The rest of the states lies in shells that aren't named, such as most elements' outer s, or in no orbital, as between the atoms. Most metals' empty p shells aren't projected on, so their neighbours' counts and shares take in part of that weight.", "The d shell of La is wide enough to take in part of the neighbours' states, so its weight in the filled states and at the Fermi level can be too high.", "The f shell of La is empty in the free atom, so its count is mixed in from other states, and its weight in the filled states and at the Fermi level depends much on the projection.", "These states are calculated without spin–orbit coupling, which would split Sn 5p."], "structure": {"cell": {"a": 4.429, "c": 11.287}, "sites": [["La", "2a", 0, 0, 0], ["Ag", "4b", 0, 0.5, 0.2303], ["Sn", "2a", 0, 0, 0.3816], ["Si", "2a", 0, 0, 0.611]], "relaxed_in": "r²SCAN", "starting_structure": "a calculated one from the Open Quantum Materials Database"}, "values": {"filled_shells": {"La 5d": {"electrons_per_atom": 2.2, "centre_eV": -2.4, "lower_mark_eV": -7.2, "upper_mark_eV": -0.4}, "La 4f": {"electrons_per_atom": 0.2, "centre_eV": -1.66, "lower_mark_eV": -5.6, "upper_mark_eV": -0.2}, "Ag 4d": {"electrons_per_atom": 9.7, "centre_eV": -5.37, "lower_mark_eV": -6.2, "upper_mark_eV": -4.2}, "Sn 5s": {"electrons_per_atom": 1.4, "centre_eV": -7.85, "lower_mark_eV": -9.6, "upper_mark_eV": -2.9}, "Sn 5p": {"electrons_per_atom": 3.1, "centre_eV": -2.79, "lower_mark_eV": -6.3, "upper_mark_eV": -0.7}, "Si 3p": {"electrons_per_atom": 3.1, "centre_eV": -3.11, "lower_mark_eV": -6.4, "upper_mark_eV": -1.0}}, "states_at_the_fermi_level_per_eV_per_atom": 0.24, "mean_states_per_eV_per_atom_in_ranges_from_the_fermi_level": {"−1.5 to 0 eV": 0.44, "−0.3 to 0 eV": 0.29, "0 to 0.3 eV": 0.22, "0 to 1.5 eV": 0.39}, "shares_at_the_fermi_level_percent": {"La 5d": 35, "Sn 5p": 23, "Si 3p": 17, "Ag 4d": 7, "La 4f": 6, "Sn 5s": 1, "the rest": 9}, "states_at_the_fermi_level_per_eV_per_atom_of_its_element": {"La 5d": 0.42, "La 4f": 0.076, "Ag 4d": 0.045, "Sn 5s": 0.017, "Sn 5p": 0.28, "Si 3p": 0.21}}, "ground_state": {"method": "r²SCAN", "program": "our DFT code", "energy_above_hull_meV_per_atom": 22, "magnetic_order": "none"}, "notes_on_the_results": {"notes": ["Within 1.5 eV of the Fermi level the density of states, per eV and atom and averaged over about 0.1 eV, is highest (0.86) at −1.45 eV. It stays above half of that from −2.12 to −0.98 eV, which reaches beyond those 1.5 eV. Within 1.5 eV of the Fermi level it is lowest (0.18) at +0.35 eV."]}, "run_times": {"this_property": ["Our DFT code, r²SCAN single point with density of states (5 atoms, 9×9×9 k-mesh, 16×16×16 k-mesh for the density of states): 58 s on 4 vCPUs (AMD EPYC)."]}}